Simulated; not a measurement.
{"formula": "Pb(SeH)I", "space_group": "P6_3mc", "property": "relaxed structure and formation energy", "method": {"name": "r²SCAN+rVV10", "program": "dft", "known_error": "On layered crystals in our tests, it missed measured formation enthalpies by 0.08 eV per atom and volumes by 1.9% on average. Its competing phases and elements may have used any of our builds. Put on one zero, their energies agreed within 0.13 meV per atom in nine of ten, but about one magnetic run in fifty ended in another state."}, "notes": ["A learned potential took the relaxation's first steps, and DFT finished it. No distortion of lower symmetry was looked for, except any that an order of spins or orbitals brings, so the crystal may be unstable against one.", "The values with spin–orbit coupling rest on a further run, with no atom moved. All the others leave it out. In our tests on four compounds of Pb, formation energies lay 0.12 eV per atom below measured enthalpies on average without the coupling, and 0.03 below with it.", "The hull is built from a list of measured and predicted phases of these elements, in the same method. Most of those were relaxed by a learned potential and then loosely by DFT, which in a few left the potential's cell as it was.", "Without spin–orbit coupling, which lowers free atoms of Tl, Pb, Bi and Po, the cohesive energy is too high.", "The formation energy leaves out zero-point energy, which matters with so much hydrogen.", "Our list of phases has no other structure of this formula, so none was compared.", "Without spin–orbit coupling, the gap in r²SCAN+rVV10 of a compound of Pb, Bi or Po can be far wider than the real one, as it is in PbTe and Bi₂Te₃.", "With spin–orbit coupling a gap in r²SCAN+rVV10 is usually too narrow, so it needn't be nearer the real one than the gap without."], "structure": {"cell": {"a": 4.719, "c": 12.78}, "sites": [["Pb", "2b", "1/3", "2/3", 0], ["H", "2a", 0, 0, 0.2139], ["Se", "2a", 0, 0, 0.0991], ["I", "2b", "1/3", "2/3", 0.3487]], "relaxed_in": "r²SCAN+rVV10", "before_relaxation": {"source": "a calculated one, made by putting other elements into a structure from the Materials Project or the Crystallography Open Database and relaxing it with the learned potential PET-OMat", "space_group": "P6_3mc", "cell": {"a": 4.801, "c": 13.899}, "sites": [["Pb", "2b", "1/3", "2/3", 0], ["H", "2a", 0, 0, 0.2004], ["Se", "2a", 0, 0, 0.0937], ["I", "2b", "1/3", "2/3", 0.3631]]}}, "values": {"formation_energy_eV_per_atom": -0.394, "energy_above_hull_meV_per_atom": 53, "cohesive_energy_eV_per_atom": 2.79, "band_gap_eV": 1.98, "gap_is_direct": false, "least_direct_gap_eV": 2.76, "density_g_per_cm3": 5.58, "volume_Å3_per_atom": 30.81, "magnetic_order": "none", "formation_energy_with_spin_orbit_eV_per_atom": -0.329, "band_gap_with_spin_orbit_eV": 1.38, "least_direct_gap_with_spin_orbit_eV": 2.15, "dimensions_of_bonding": 2, "is_polar": true, "nearest_neighbours_Å": {"H–Se": 1.47, "Pb–Se": 3.0, "H–I": 3.22}, "neighbours": {"Pb": "3 Se at 3.00 Å and 3 I at 3.34 Å [PbSe₃I₃ octahedron, angles 83 to 104°]", "H": "1 Se at 1.47 Å, facing 3 I at 3.22 Å (Se–H···I 122°, beyond van der Waals contact)", "Se": "1 H at 1.47 Å and 3 Pb at 3.00 Å", "I": "3 H at 3.22 Å (bonded to other atoms) and 3 Pb at 3.34 Å"}, "lowest_mixture_of_other_formulas": [{"formula": "H2Se", "space_group": "Pbcm", "share_of_atoms": 0.375, "formation_energy_eV_per_atom": -0.012, "structure_is_by_analogy": true}, {"formula": "PbI2", "space_group": "P6_3mc", "share_of_atoms": 0.375, "formation_energy_eV_per_atom": -0.732, "structure_is_from": "the Materials Project"}, {"formula": "PbSe", "space_group": "Fm-3m", "share_of_atoms": 0.25, "formation_energy_eV_per_atom": -0.669, "structure_is_from": "the Materials Project"}], "energy_above_that_mixture_meV_per_atom": 53}, "notes_on_the_results": {"notes": ["Through its 3 Se and 3 I, Pb shares edges with 6 Pb.", "The strongest bonds, judged by their lengths, form layers, and the shortest contact between those is H–I at 3.22 Å.", "The formation energy is relative to fcc Pb, H₂ molecules, trigonal Se and solid I₂.", "No moments survive from a start with parallel spins.", "The band gap is indirect, from K to Γ. The least direct gap lies at a point near k = (0.29, 0, 0). Here k is in the reciprocal axes of the conventional cell."]}, "run_times": {"relaxation_and_ground_state": ["r²SCAN+rVV10 single point, 2 runs (8 atoms, 50 k-points): 4 s and 51 s (spin-polarised) on 4 vCPUs (AMD EPYC).", "r²SCAN+rVV10 relaxation, 2 runs (8 atoms): 25 s (50 k-points, 7 steps) and 38 s (192 k-points, 5 steps) on 4 vCPUs (Intel Xeon Platinum 8488C).", "r²SCAN+rVV10 single point with band energies, 3 runs (8 atoms, 50 k-points): from 5 s (bands at 16 k-points) to 10 s (bands at 46 k-points) on 4 vCPUs, summing to 22 s.", "r²SCAN+rVV10+SOC single point with band energies, 2 runs (8 atoms, 50 k-points): 11 s (bands at 11 k-points) and 36 s (with a search for the band edges over many further k-points) on 4 vCPUs.", "Together these used 12 vCPU-minutes."]}}